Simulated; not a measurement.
{"material": "amorphous SiO₂/largely crystalline HfO₂ with an oxide layer of 75% Sc and 25% V", "family": "dipole layers between amorphous silica and largely crystalline hafnia", "design": {"dopant": "V", "codopant": "Sc", "share": 75}, "added_cations_1e14_per_cm2": {"Sc": 5.44, "V": 1.81}, "method": "Learned potentials made this structure. NEP89 quenched the two films, and PET-MAD relaxed them, and then, with every mass set to 25 u, melted the middle of the stack at 5000 K, held it at 3200 K for 4.5 ps, cooled it to 1400 K in 9 ps and then to 100 K, and relaxed it. r²SCAN at 500 eV (PAW, Γ point, dipole correction) then relaxed it for up to 12 steps, towards 0.12 eV/Å. Atoms tagged 0 stayed where the potentials put them, and those tagged 2 moved as one body. The undoped stacks' and crystalline oxides' values were calculated beforehand in the DFT code, with the same PAW files. A threshold shift is the vacuum step of a blank, which is the same stack with a layer of HfO₂, less this stack's.", "check_against_measurements": "This method missed its check: for six elements, differences between mean shifts were 0.32 V off, where 0.25 was allowed and predicting no change gives 0.44. That supports a large change's direction, and not its size. The other quantities are unchecked. Measured with Sc alone, in other stacks: −0.05 V for a whole film of its oxide, with fixed charge taken out (Adachi et al., ECS Transactions 11(4), 157, 2007). No measured shift was compared for V.", "limits": "There is no silicon channel, gate metal or fixed charge, and the layer was put at the interface by hand. The potentials have no explicit long-range electrostatics. PET-MAD's energies favour large dipoles more than r²SCAN's do, so it probably exaggerates differences between layers. The slab's free faces can set its gap. The melt's height is fixed by an assumed volume for each oxide, which the added thickness mostly repeats.", "note": "This is one small glass. Its step scatters from glass to glass by 0.6 to 1.2 V, depending on the layer, so only the mean of many is a prediction. A state's shares are as the DFT code divides it among the atoms, and another division would give other shares.", "zero_of_the_shifts": "The blank only adds HfO₂ to HfO₂, which should shift nothing, yet its vacuum step lies 0.26 ± 0.05 V from that of the stack with no layer, for an unknown cause. So the zero of these shifts is unsure by about that much, and those from the blank were mostly more negative than the measured ones. This layer's mean shift is negative from the blank and positive from the stack with no layer, so the calculation doesn't show which way it moves a threshold.", "threshold_shift_of_all_cells_V": {"mean": -0.195, "standard_error": 0.083, "cells": 126, "mean_from_the_stack_with_no_layer": 0.074}, "r2SCAN": {"vacuum_step_hafnia_less_silica_eV": -2.323, "slab_gap_eV": 3.196, "highest_filled_state_shares": {"O": 0.94, "Si": 0.0, "Hf": 0.06, "Sc": 0.0, "V": 0.0}, "lowest_empty_state_shares": {"O": 0.27, "Si": 0.01, "Hf": 0.03, "Sc": 0.02, "V": 0.67}, "threshold_shift_V": 0.378, "largest_force_left_eV_per_angstrom": 0.109, "dopants": {"Sc": {"effective_coordination_number": 5.06, "oxygen_bond_angstrom": 2.087, "share_of_its_oxygens_on_Si": 0.3, "share_of_its_oxygens_on_Hf": 0.67}, "V": {"effective_coordination_number": 3.37, "oxygen_bond_angstrom": 1.689, "share_of_its_oxygens_on_Si": 0.12, "share_of_its_oxygens_on_Hf": 0.5}}, "Si_O_Si_bridges": 44, "oxygens_on_one_Si": 8, "O_O_bonds": 0}, "structure_from_the_learned_potentials": {"cell_angstrom": [10.5, 10.5, 29.0], "elements": "O O O O O Si Si O Si Si Si Si O O O O O O Si O O O Si O Si Si O Si Si O O O O O O Si O O O O Si O O O O Si Si Si O O O Si Si Si O O O O O O O Si O O O Si O O Si Si O O Hf Hf O Hf Hf O Hf O O O O O Hf O O O O Hf O O Hf Hf Hf Hf Hf O Hf O O Hf Hf O O O O O O O O Hf O O Hf O Hf O O O O O Hf O O Hf O O O O O Hf O O O O Hf O Hf O O O Hf O O O O O Sc O O V O O O V Sc Sc Sc O O Sc O Sc O O", "tags": "1110001010101101001111000100110001011100111010110101001111011100011100002121211222111211111221211111222121112222222222212111111221222111211212221111111111111111111111", "positions_angstrom": [[7.892, 10.317, 10.486], [1.406, 7.722, 9.906], [10.231, 8.346, 12.547], [3.056, 2.138, 5.356], [9.836, 2.84, 7.649], [6.588, 8.017, 8.606], [0.372, 9.529, 11.641], [6.633, 6.939, 7.402], [2.862, 8.238, 9.423], [5.746, 5.693, 6.914], [5.508, 4.731, 12.85], [9.728, 3.36, 6.095], [0.022, 0.569, 12.208], [6.159, 5.273, 14.22], [7.892, 8.933, 8.451], [0.198, 3.16, 12.228], [4.562, 0.267, 6.524], [6.863, 2.815, 7.589], [6.379, 7.106, 11.558], [8.458, 2.012, 11.559], [5.628, 3.17, 12.558], [6.285, 7.354, 9.99], [1.737, 2.535, 6.19], [1.404, 1.349, 7.266], [3.181, 6.99, 6.769], [0.822, 6.22, 10.084], [0.522, 5.616, 8.598], [4.098, 9.515, 7.39], [9.304, 7.024, 12.27], [1.955, 9.636, 11.908], [2.936, 9.624, 8.542], [5.341, 8.984, 8.279], [10.031, 4.957, 6.22], [1.596, 2.586, 14.407], [1.696, 6.51, 6.368], [10.085, 1.928, 11.383], [3.796, 8.392, 10.708], [2.706, 7.245, 12.925], [3.284, 7.019, 8.404], [5.412, 4.876, 8.275], [4.976, 2.21, 11.404], [0.206, 1.843, 9.861], [9.953, 6.287, 10.941], [1.871, 3.975, 6.958], [6.197, 5.493, 11.623], [6.883, 3.196, 5.994], [2.438, 5.689, 12.554], [0.547, 3.647, 13.746], [3.531, 8.483, 6.268], [1.343, 5.063, 13.575], [0.426, 2.668, 5.234], [3.732, 8.416, 12.341], [5.512, 3.273, 8.389], [0.095, 1.511, 8.222], [1.967, 5.455, 11.015], [5.266, 7.756, 12.521], [3.884, 5.051, 13.038], [9.098, 5.975, 13.453], [6.562, 4.777, 5.865], [5.892, 0.893, 11.509], [10.206, 9.461, 10.14], [8.883, 9.881, 9.294], [9.449, 0.382, 8.124], [4.343, 6.039, 6.189], [8.344, 2.953, 5.387], [7.464, 0.71, 11.743], [5.291, 2.853, 9.934], [3.871, 9.634, 13.42], [0.892, 5.282, 7.06], [4.426, 1.811, 6.147], [4.299, 2.592, 7.57], [5.72, 2.302, 5.299], [7.465, 1.807, 23.336], [0.536, 2.681, 19.275], [2.212, 0.663, 23.755], [0.549, 7.905, 19.652], [3.964, 1.813, 23.335], [5.733, 9.688, 20.094], [9.1, 2.398, 16.357], [2.209, 5.917, 23.763], [0.462, 3.066, 21.757], [9.212, 8.356, 23.704], [8.953, 6.956, 19.695], [0.314, 8.774, 17.887], [3.767, 2.622, 19.631], [5.717, 0.663, 23.758], [2.656, 7.008, 19.396], [0.052, 1.381, 17.482], [2.154, 1.558, 19.628], [7.777, 2.647, 19.707], [9.748, 3.637, 14.765], [0.46, 5.592, 21.948], [3.96, 7.067, 23.333], [2.829, 2.497, 16.096], [9.213, 9.724, 22.226], [5.732, 3.833, 17.201], [7.433, 8.289, 19.702], [7.388, 3.486, 16.012], [8.966, 5.404, 18.416], [7.462, 9.4, 18.018], [9.21, 5.915, 23.766], [0.461, 1.81, 23.336], [5.714, 9.728, 22.23], [9.323, 9.4, 20.064], [5.712, 5.919, 23.762], [2.168, 9.325, 20.121], [5.837, 7.381, 18.911], [2.088, 4.157, 20.098], [7.465, 0.342, 21.938], [5.712, 3.105, 23.71], [9.213, 3.101, 23.718], [2.211, 9.73, 22.227], [2.209, 8.358, 23.699], [0.461, 8.318, 21.746], [7.463, 7.064, 23.335], [0.461, 0.345, 21.94], [9.212, 4.474, 22.243], [7.472, 3.064, 21.757], [5.708, 8.359, 23.705], [4.313, 9.589, 17.838], [3.963, 8.319, 21.747], [8.751, 0.444, 15.726], [2.484, 5.284, 18.36], [0.502, 6.149, 18.38], [1.896, 3.398, 17.648], [5.878, 0.402, 18.161], [9.764, 3.702, 17.727], [7.467, 8.314, 21.748], [3.961, 5.591, 21.95], [5.772, 1.873, 19.749], [3.966, 0.345, 21.942], [5.712, 4.479, 22.24], [2.214, 3.104, 23.71], [6.01, 0.075, 15.927], [7.129, 4.282, 18.702], [4.931, 7.799, 15.546], [0.46, 7.066, 23.332], [9.27, 4.14, 20.146], [3.962, 8.532, 19.538], [9.211, 0.658, 23.756], [9.433, 1.511, 19.781], [7.464, 5.591, 21.949], [2.209, 4.477, 22.239], [3.964, 3.067, 21.753], [7.842, 7.634, 11.948], [8.128, 6.225, 16.763], [5.512, 5.719, 16.787], [4.145, 3.865, 15.736], [8.122, 5.215, 14.95], [7.638, 1.571, 17.891], [4.311, 4.365, 18.755], [7.432, 10.138, 14.972], [0.062, 7.177, 15.552], [2.118, 8.785, 15.816], [7.565, 0.072, 13.247], [1.178, 7.621, 16.566], [9.419, 10.451, 18.272], [6.438, 7.51, 16.832], [2.561, 0.726, 13.128], [2.53, 6.245, 16.543], [4.483, 1.978, 17.578], [4.251, 5.962, 15.268], [3.218, 0.836, 15.144], [4.001, 9.555, 15.578], [7.594, 8.529, 15.224], [3.472, 1.858, 11.822]]}, "structure_after_r2SCAN": {"cell_angstrom": [10.5, 10.5, 29.0], "elements": "O O O O O Si Si O Si Si Si Si O O O O O O Si O O O Si O Si Si O Si Si O O O O O O Si O O O O Si O O O O Si Si Si O O O Si Si Si O O O O O O O Si O O O Si O O Si Si O O Hf Hf O Hf Hf O Hf O O O O O Hf O O O O Hf O O Hf Hf Hf Hf Hf O Hf O O Hf Hf O O O O O O O O Hf O O Hf O Hf O O O O O Hf O O Hf O O O O O Hf O O O O Hf O Hf O O O Hf O O O O O Sc O O V O O O V Sc Sc Sc O O Sc O Sc O O", "tags": "1110001010101101001111000100110001011100111010110101001111011100011100002121211222111211111221211111222121112222222222212111111221222111211212221111111111111111111111", "positions_angstrom": [[7.98, 10.291, 10.476], [1.456, 7.716, 9.934], [10.273, 8.359, 12.514], [3.056, 2.138, 5.356], [9.836, 2.84, 7.649], [6.588, 8.017, 8.606], [0.424, 9.518, 11.593], [6.633, 6.939, 7.402], [2.893, 8.242, 9.42], [5.746, 5.693, 6.914], [5.647, 4.631, 12.708], [9.728, 3.36, 6.095], [0.079, 0.558, 12.168], [6.328, 5.191, 14.056], [7.892, 8.933, 8.451], [0.323, 3.15, 12.119], [4.562, 0.267, 6.524], [6.863, 2.815, 7.589], [6.482, 6.984, 11.505], [8.525, 2.032, 11.511], [5.709, 3.055, 12.531], [6.309, 7.33, 9.973], [1.737, 2.535, 6.19], [1.404, 1.349, 7.266], [3.181, 6.99, 6.769], [0.879, 6.209, 10.061], [0.522, 5.616, 8.598], [4.098, 9.515, 7.39], [9.394, 7.016, 12.23], [2.003, 9.597, 11.849], [2.936, 9.624, 8.542], [5.341, 8.984, 8.279], [10.031, 4.957, 6.22], [1.765, 2.498, 14.266], [1.696, 6.51, 6.368], [10.153, 1.911, 11.338], [3.887, 8.371, 10.66], [2.801, 7.192, 12.858], [3.284, 7.019, 8.404], [5.412, 4.876, 8.275], [5.035, 2.13, 11.358], [0.268, 1.821, 9.833], [10.011, 6.291, 10.898], [1.871, 3.975, 6.958], [6.377, 5.36, 11.484], [6.883, 3.196, 5.994], [2.569, 5.642, 12.456], [0.735, 3.584, 13.622], [3.531, 8.483, 6.268], [1.531, 4.992, 13.512], [0.426, 2.668, 5.234], [3.868, 8.318, 12.276], [5.512, 3.273, 8.389], [0.095, 1.511, 8.222], [2.04, 5.416, 10.939], [5.335, 7.552, 12.477], [4.036, 5.007, 12.856], [9.279, 5.931, 13.381], [6.562, 4.777, 5.865], [5.969, 0.828, 11.455], [10.266, 9.444, 10.091], [8.926, 9.849, 9.264], [9.449, 0.382, 8.124], [4.343, 6.039, 6.189], [8.344, 2.953, 5.387], [7.547, 0.718, 11.685], [5.34, 2.833, 9.926], [4.035, 9.573, 13.28], [0.892, 5.282, 7.06], [4.426, 1.811, 6.147], [4.299, 2.592, 7.57], [5.72, 2.302, 5.299], [7.788, 1.758, 23.076], [0.826, 2.616, 19.071], [2.535, 0.614, 23.495], [0.859, 7.86, 19.399], [4.287, 1.765, 23.075], [6.061, 9.643, 19.844], [9.36, 2.305, 16.166], [2.532, 5.868, 23.503], [0.784, 3.018, 21.496], [9.535, 8.308, 23.444], [9.251, 6.885, 19.454], [0.596, 8.716, 17.644], [4.055, 2.576, 19.391], [6.039, 0.614, 23.498], [2.969, 6.961, 19.117], [0.365, 1.321, 17.265], [2.449, 1.507, 19.422], [8.082, 2.586, 19.461], [9.935, 3.572, 14.616], [0.782, 5.543, 21.688], [4.282, 7.018, 23.073], [3.077, 2.447, 15.902], [9.535, 9.676, 21.966], [5.967, 3.795, 16.976], [7.751, 8.224, 19.451], [7.61, 3.355, 15.819], [9.258, 5.341, 18.176], [7.745, 9.303, 17.756], [9.532, 5.866, 23.506], [0.784, 1.761, 23.076], [6.036, 9.679, 21.97], [9.63, 9.338, 19.806], [6.034, 5.87, 23.502], [2.484, 9.264, 19.866], [6.131, 7.309, 18.719], [2.393, 4.116, 19.86], [7.787, 0.293, 21.678], [6.034, 3.056, 23.45], [9.536, 3.053, 23.458], [2.534, 9.682, 21.966], [2.531, 8.309, 23.439], [0.784, 8.269, 21.486], [7.785, 7.015, 23.075], [0.784, 0.296, 21.68], [9.534, 4.425, 21.983], [7.794, 3.016, 21.497], [6.031, 8.31, 23.445], [4.607, 9.543, 17.622], [4.285, 8.27, 21.487], [9.085, 0.31, 15.594], [2.769, 5.231, 18.107], [0.802, 6.107, 18.135], [2.168, 3.348, 17.45], [6.174, 0.346, 17.946], [10.031, 3.62, 17.509], [7.789, 8.265, 21.488], [4.284, 5.542, 21.69], [6.08, 1.833, 19.507], [4.288, 0.296, 21.682], [6.035, 4.43, 21.98], [2.536, 3.056, 23.45], [6.295, 0.027, 15.749], [7.424, 4.208, 18.456], [5.188, 7.766, 15.376], [0.783, 7.017, 23.072], [9.579, 4.091, 19.901], [4.277, 8.465, 19.298], [9.533, 0.609, 23.496], [9.735, 1.45, 19.569], [7.787, 5.542, 21.689], [2.532, 4.429, 21.979], [4.286, 3.018, 21.493], [7.906, 7.566, 11.93], [8.373, 6.137, 16.56], [5.75, 5.677, 16.574], [4.364, 3.833, 15.53], [8.287, 5.088, 14.783], [7.966, 1.454, 17.69], [4.597, 4.324, 18.538], [7.721, 10.054, 14.846], [0.318, 7.151, 15.324], [2.388, 8.731, 15.597], [7.726, 0.078, 13.172], [1.445, 7.562, 16.337], [9.711, 10.383, 18.002], [6.706, 7.452, 16.627], [2.664, 0.634, 13.043], [2.782, 6.188, 16.297], [4.758, 1.93, 17.36], [4.489, 5.948, 15.053], [3.435, 0.77, 15.003], [4.264, 9.517, 15.405], [7.835, 8.431, 15.002], [3.525, 1.79, 11.736]]}, "run_times": ["melt and quench of 2 cells with the learned potential PET-MAD, 64 runs (166 atoms): 2,687 to 6,491 s each on 4 vCPUs (AMD EPYC, Intel Xeon).", "r²SCAN relaxation, 128 runs (166 atoms): 112 to 1,077 s each on 16 vCPUs (AMD EPYC, Intel Xeon).", "HSE06 single point, 4 runs (166 atoms): 555 to 1,062 s each on 16 vCPUs (AMD EPYC, Intel Xeon)."]}